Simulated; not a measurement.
{"formula": "Na2ZnGeO4", "space_group": "Pc", "property": "spin–orbit splittings at the band edges", "method": {"name": "r²SCAN with spin–orbit coupling", "program": "dft", "known_error": "In our tests on 11 semiconductors with no atom heavier than tellurium, r²SCAN's split-off energies were typically 5% under the measured ones (in Carrier and Wei, arXiv:cond-mat/0403409), while its gaps are usually too narrow, and its spin splittings have had only one test against measurement (Sakano et al., arXiv:1205.3005)."}, "notes": ["The bands, and so the gap, were made self-consistent with spin–orbit coupling, with no atom moved.", "Coordinates of k are in the reciprocal axes of the conventional cell.", "The remaining notes are on the crystal's structure and ground state.", "The gap in r²SCAN is typically 20 to 30% too narrow, by our tests."], "structure": {"cell": {"a": 5.314, "b": 5.573, "c": 8.9, "beta": 126.57}, "sites": [["Na", "2a", 0, 0.1793, 0], ["Na", "2a", 0.2526, 0.3197, 0.7552], ["Zn", "2a", 0.5157, 0.1864, 0.5054], ["Ge", "2a", 0.7675, 0.3157, 0.2527], ["O", "2a", 0.1222, 0.2939, 0.2784], ["O", "2a", 0.4788, 0.1544, 0.0501], ["O", "2a", 0.658, 0.3795, 0.7268], ["O", "2a", 0.8331, 0.206, 0.4584]], "relaxed_in": "r²SCAN", "starting_structure": "a measured one from the Crystallography Open Database"}, "values": {"r²SCAN_gap_without_the_coupling_eV": 3.31, "r²SCAN_gap_with_the_coupling_eV": 3.31, "valence_top_at": "near k = (0.18, 0.5, −0.04)", "conduction_bottom_at": "Γ", "valence_spin_splitting_meV": 4, "conduction_spin_splitting_meV": 0, "conduction_spin_splitting_coefficient_α_eV_Å": "under 0.05"}, "ground_state": {"method": "r²SCAN", "program": "dft", "energy_above_hull_meV_per_atom": 0, "magnetic_order": "none"}, "notes_on_the_results": {"notes": ["Without the coupling, neither edge is a threefold level that lies clear of the other bands, so no split-off energy is given.", "Spins at the valence edge: the band's two branches lie 4.5 meV apart. The edge is a valley away from the k-points at which time reversal makes them meet, so it has no linear coefficient.", "Spins at the conduction edge: the band's two branches lie within 1 meV of each other. Near Γ they have no splitting that is linear in k, or one with a coefficient under 0.05 eV Å."]}, "run_times": {"this_property": ["r²SCAN+SOC single point with band energies (16 atoms, 48 k-points, with a search for the band edges over many further k-points): 53 s on 16 vCPUs (AMD EPYC)."]}}